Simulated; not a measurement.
{"formula": "Hf5MnCo4", "space_group": "P4/mmm", "property": "magnetic ground state among collinear orders", "method": {"name": "r²SCAN", "program": "dft", "known_error": "On metals of V to Ni other than oxides and halides in our tests, it told rightly whether a magnet has a net moment or is an antiferromagnet in 82 of 96, made strong magnets' net moments 14% too large on average, and gave moments to 13 of 22 that have no magnetic order. Its competing phases and elements may have used any of our builds. Put on one zero, their energies agreed within 0.13 meV per atom in nine of ten, but about one magnetic run in fifty ended in another state."}, "notes": ["The moments are spins alone, and a site's is that within a sphere whose radius is about 0.4 of its atom's shortest bond.", "A label such as Hf1 counts that element's sites, in the structure's order.", "The values with spin–orbit coupling rest on a further run, with no atom moved and the spins started along c. All the others leave it out.", "The polarisation is averaged over about 0.1 eV.", "Moments that are too large can reverse the polarisation's sign, as they do in iron.", "r²SCAN puts the magnetic metals Cr, Fe and Co too low in energy beside many of their compounds, so one that has been made can seem unstable, most of all where that element is among its competing phases.", "In our tests r²SCAN made most magnetic metals' net moments too large, a few by over half. A weak moment can be several times too large, and even a large one may not be real."], "caution": "Some of these results are doubtful; see the notes after them.", "values": {"magnetic_order": "ferrimagnetic", "kind_of_order_is_decided_in_this_method": true, "net_moment_μB_per_formula_unit": 3.21, "magnetisation_T": 0.24, "site_moments_μB": {"Hf1": -0.2, "Hf2": -0.2, "Hf3": -0.06, "Mn": -0.29, "Co1": 1.41, "Co2": 1.32}, "spin_polarisation_at_fermi_level_percent": 62, "with_spin_orbit": {"sizes_of_spin_moments_μB": {"Hf": {"from": 0.06, "to": 0.19}, "Mn": 0.24, "Co": {"from": 1.3, "to": 1.43}}, "net_spin_moment_μB_per_formula_unit": 3.31}, "without_it_on_the_same_k_points": {"sizes_of_spin_moments_μB": {"Hf": {"from": 0.07, "to": 0.19}, "Mn": 0.2, "Co": {"from": 1.31, "to": 1.43}}, "net_spin_moment_μB_per_formula_unit": 3.35}, "list_of_orders": [{"order": "parallel spins on Co1 and Co2 with Mn opposed", "energy_meV_per_magnetic_atom": 0}, {"order": "spins opposed in none of the Co1–Co2 pairs at 3.15 Å, none of the Co1–Co1 pairs at 3.16 Å, none of the Co2–Co2 pairs at 3.16 Å and all at 6.36 Å", "energy_meV_per_magnetic_atom": 3.7}, {"order": "spins opposed in none of the Co1–Co2 pairs at 3.15 Å, 1/5 of the Co1–Co1 pairs at 3.16 Å, none of the Co2–Co2 pairs at 3.16 Å and none at 6.36 Å", "energy_meV_per_magnetic_atom": 21}, {"order": "spins opposed in all of the Co1–Co2 pairs at 3.15 Å, none of the Co1–Co1 pairs at 3.16 Å, none of the Co2–Co2 pairs at 3.16 Å and none at 6.36 Å", "energy_meV_per_magnetic_atom": 46}]}, "structure": {"cell": {"a": 3.16, "c": 15.821}, "sites": [["Hf", "1a", 0, 0, 0], ["Hf", "2g", 0, 0, 0.2009], ["Hf", "2g", 0, 0, 0.403], ["Mn", "1d", 0.5, 0.5, 0.5], ["Co", "2h", 0.5, 0.5, 0.0999], ["Co", "2h", 0.5, 0.5, 0.2989]], "relaxed_in": "r²SCAN", "starting_structure": "a calculated one from the Alexandria database"}, "ground_state": {"method": "r²SCAN", "program": "dft", "energy_above_hull_meV_per_atom": 27}, "notes_on_the_results": {"notes": ["By their coarse meshes of k-points, the list's energies can be several meV off.", "This is the lowest state found from 32 collinear starts. The list's distances and energies, per Co, are from rougher runs with fewer k-points, on the structure relaxed from parallel spins. With the two compared states relaxed and with the full k-points, the best other state whose large spins aren't parallel lies 4.4 meV per Co higher. The list leaves out further states, from +48 up."]}}